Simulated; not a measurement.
{"formula": "Mg2GaPN4", "space_group": "Pmn2_1", "property": "point defect", "of": {"defect": "Si on Ga's site"}, "method": {"name": "HSE06 supercell at one k-point, with the atoms held where r²SCAN left them after a search in PBEsol, and corrected for its size", "program": "VASP 6.6.1, with our DFT code for the band gap and the permittivities, and pydefect 0.10.1 for the correction", "known_error": "Twenty donors' levels were 0.13 eV from measured ones on average, but the eight deeper than 0.1 eV were 0.3 off and the worst 1.2."}, "notes": ["Charges from +1 to −1 were calculated, in a supercell of 64 atoms whose images lie 9.8 Å apart. There, at one mean-value k-point, away from Γ, VASP relaxed eleven defect structures with PBEsol, and then, with r²SCAN, the best at each charge that the defect held. A relaxation stops, often at its first step in the second functional, once it is predicted to gain under 4 meV more in the first or 8 meV in the second, and that gain is counted. One that runs out of steps may have up to 50 meV left. The size correction (after Kumagai and Oba) uses a static permittivity of 7.3 to 9.7 by axis.", "Only the nearest neighbours are listed, so longer bonds may be left out.", "The remaining notes are on the crystal's structure and ground state.", "The gap in r²SCAN is typically 20 to 30% too narrow, by our tests."], "caution": "Some of these results are doubtful; see the notes after them.", "values": {"host_band_gap_eV": 4.05, "stable_charges": null, "transition_levels": [{"charges": "+1/-1", "above_valence_band_eV": null, "below_conduction_band_eV": null}]}, "structure": {"cell": {"a": 6.144, "b": 5.633, "c": 5.075}, "sites": [["Mg", "4b", 0.2479, 0.171, 0], ["Ga", "2a", 0, 0.3542, 0.4933], ["P", "2a", 0, 0.6644, 0.9904], ["N", "2a", 0, 0.3924, 0.1112], ["N", "2a", 0, 0.6553, 0.667], ["N", "4b", 0.2226, 0.8126, 0.089]], "relaxed_in": "r²SCAN", "starting_structure": "a calculated one from the Alexandria database"}, "ground_state": {"method": "r²SCAN", "program": "our DFT code", "energy_above_hull_meV_per_atom": 34, "magnetic_order": "none"}, "notes_on_the_results": {"notes": ["VASP then ran HSE06 on four of the defect's structures and on the perfect cell, with the atoms held. Those are the states that were stable in r²SCAN or might become so, and the hybrid hasn't tested any other charge. The valence-band top is the perfect cell's highest level, moved by r²SCAN's step from its k-point to the true top, and the gap of 4.0 eV is HSE06's by our DFT code.", "As the Fermi level rises through the gap, the defect's charge seems to go from +1 to −1. (+1/−1) isn't settled: at a charge of 0, the study in r²SCAN, with self-interaction taken out, traps its electron, and the hybrid binds it less than that study does, and by under 0.6 eV if at all, on a structure from that study. Whatever that state's energy, the charges +1 and −1 cross 3.36 eV above the valence-band top and 0.69 eV below the conduction-band bottom, so the donor level is at least that deep. The charge of −1 may not be stable at all, since the state at a charge of 0 may lie lower.", "Counting from the valence-band top, the study from r²SCAN's energies, in the same gap, has (+1/0) at 3.07 eV; (0/−1) unsettled at 3.63 eV. That study's energy at a charge of 0 isn't plain r²SCAN's, whose self-interaction tends to spread a carrier. The trapped electron's energy is taken from its orbital, as calculated in the same structure without that carrier. Not all of that study's levels are settled.", "At a charge of +1, it has 4 N at 1.74 to 1.82 Å, where Ga had 4 N at 1.91 to 2.01 Å. At a charge of −1, it has 4 N at 1.70 to 1.77 Å, where Ga had 4 N at 1.91 to 2.01 Å, and 2 N atoms have moved 0.7 to 0.8 Å towards the defect's site.", "With self-interaction taken out, the study in r²SCAN traps an electron 0.98 eV from the conduction-band bottom, at a charge of 0. Methods can differ by half an eV or more on such a carrier, even on one structure.", "These further numbers aren't settled. A state at a charge of 0 isn't counted, since a carrier is bound less than in r²SCAN with its self-interaction taken out. If it is counted, then by HSE06's own states, at +1, 0 and −1, the metastable (+1/0) lies 0.59 eV below the conduction-band bottom.", "HSE06 often makes so wide a gap too narrow, by a few tenths of an eV or, in the widest, by over 2 eV, so levels may lie further from one edge or both than is given, and one just inside the true gap may be missed."]}, "run_times": {"this_property": ["Our DFT code, r²SCAN single point (16 atoms, 54 k-points): 19 s on 4 vCPUs (Intel Xeon Platinum 8375C).", "Our DFT code, HSE06 single point with band energies (16 atoms, 36 k-points, bands at 1 k-point): 40 s on 16 vCPUs (AMD EPYC).", "Our DFT code, r²SCAN single point with band energies (16 atoms, 108 k-points, bands at 4 k-points): 10 s on 4 vCPUs (Intel Xeon 6975P-C).", "Our DFT code, r²SCAN DFPT Γ-point phonons, permittivity and Born charges with their ground state (16 atoms, 54 k-points, further k-points of its own for the field's response): 47 s on 16 vCPUs (AMD EPYC).", "pydefect, finite-size charge corrections, 17 runs: 2 to 4 s each on 4 vCPUs (AMD EPYC), summing to 50 s.", "Its runs, timed or not, include those on the perfect crystal, and the semilocal search for the defect's structures."]}}